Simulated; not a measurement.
{"formula": "Nb2FePtSn2", "space_group": "I-42d", "property": "effective masses", "method": {"name": "r²SCAN without spin–orbit coupling or phonons, as the bare bands' conductivity masses, averaged over each edge's carriers at 300 K", "program": "The DFT code and BoltzTraP2 26.3.1", "known_error": "We have no test on the edges of a gap that may lie between d levels, whose masses depend strongly on the functional."}, "notes": ["A carrier's mass is the harmonic mean over directions.", "The distance to the next band is the least at one k-point, among the states within 0.1 eV of the edge.", "Spin–orbit coupling splits a degenerate valence top, and can make the holes' density-of-states mass lighter.", "Coordinates of k are in the reciprocal axes of the conventional cell.", "The remaining notes are on the crystal's structure and ground state.", "In an intermetallic compound, boride, carbide or silicide of a transition metal, the gap in r²SCAN can be too wide as well as too narrow."], "caution": "Some of these results are doubtful; see the notes after them.", "values": {"electron_mass_mₑ": 0.32, "electron_masses_by_direction_mₑ": {"in the ab plane": 0.31, "along c": 0.33}, "electron_density_of_states_mass_mₑ": 0.69, "effective_density_of_conduction_states_at_300_K_per_cm3": 1.4e+19, "conduction_bottom_at": "Γ", "distance_to_the_next_conduction_band_eV": 0.0, "hole_mass_mₑ": 1.5, "hole_masses_by_direction_mₑ": {"in the ab plane": 0.99, "along c": 33}, "hole_density_of_states_mass_mₑ": 4.9, "effective_density_of_valence_states_at_300_K_per_cm3": 2.7e+20, "valence_top_at": "zone-boundary point k = (0.5, 0.5, 0)", "distance_to_the_next_valence_band_eV": 0.0}, "structure": {"cell": {"a": 6.118, "c": 12.12}, "sites": [["Nb", "8d", 0.2327, 0.25, 0.125], ["Fe", "4a", 0, 0, 0], ["Pt", "4b", 0, 0, 0.5], ["Sn", "8d", 0.7611, 0.25, 0.125]], "relaxed_in": "r²SCAN", "starting_structure": "a calculated one from the Open Quantum Materials Database"}, "ground_state": {"method": "r²SCAN", "program": "dft", "energy_above_hull_meV_per_atom": 0, "magnetic_order": "none"}, "notes_on_the_results": {"notes": ["Two bands meet at the valence top.", "HSE06 puts the conduction bottom at zone-boundary point k = (0, 0, 1), so the electrons' masses may differ from these."]}, "run_times": {"this_property": ["r²SCAN single point with band energies, 2 runs (12 atoms, 5×5×5 k-mesh): 14 s (bands at 1 k-point) and 20 s (bands at 30 k-points) on 4 vCPUs (AMD EPYC).", "r²SCAN single point with band energies, 5 runs (12 atoms, 5×5×5 k-mesh): from 17 s (bands at 161 k-points) to 37 s (bands at 320 k-points) on 16 vCPUs (AMD EPYC), summing to 2.3 min.", "BoltzTraP2, band interpolation and Boltzmann transport (12 atoms, 8 bands, 583 irreducible k-points): 15 s on 4 vCPUs (AMD EPYC).", "Together these used 40 vCPU-minutes."]}}